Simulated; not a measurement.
{"step": "SiH3OH* → SiH2OH* + H*", "face": "CsCl-type RuSi(110)", "about": "Part of a network of reactions for the thermal atomic layer deposition of RuSi on itself. The slab was cut from the crystal at rev-vdW-DF2's lattice (a = 2.931 Å), and is 6.3 Å thick, with its lowest 50% of atoms held and Ru and Si outermost. In rev-vdW-DF2 it had the lowest surface energy of 8 endings of 5 low-index faces that aren't polar, each in its smallest cell, at chemical potentials midway between those of the film's equilibria with its two neighbouring solids. In rev-vdW-DF2's tests of this slab with Cl, CO and an adatom, a finer k-mesh than the energies' moved an energy of adsorption by up to 0.03 eV (1.5%), a wider cell (where the site was the same) by 0.02 eV (1.1%), and more held layers by 0.04 eV (2.2%), where the percentages are of those energies' mean size. The film is taken to be this form of the crystal, though it may grow in another, or be amorphous.", "method": "Plane-wave PAW DFT in our DFT code. rev-vdW-DF2 made the structures and vibrations, from starts that learned potentials proposed, and r²SCAN+rVV10, optB88-vdW and RPBE are single points on those structures. optB88-vdW is close kin to rev-vdW-DF2, so their agreement shows little, and RPBE has no dispersion, so it binds large fragments too weakly. A star marks what is adsorbed. Each fragment is alone in its cell on a clean face, where a film that grows is crowded and rough. Energies are electronic, with no zero-point energy unless they say so. The slab is Ru32Si32, with its lowest 32 atoms held, in a cell of 0.97 nm² by 22.5 Å, with a dipole correction. Its k-mesh is 2×2 shifted for structures and 3×3 for energies, which are extrapolated from a Gaussian smearing of 0.2 eV. Each energy had a search for lower electronic states. rev-vdW-DF2's also tested for a magnet, and the other methods have spin only where it found one. Wavenumbers are with the slab held still, so by the reduced mass the stretch of a bond to one of its atoms is too low, by up to about half where that atom is much the lighter. Reactants and products are each at their lowest found, and apart, from runs that aren't among those timed here. For a metal complex that any cycle doses, a whole silane, H2, O2, O3 and N2O, that is only among the forms in which it lands from the gas. Free molecules and solids were relaxed in rev-vdW-DF2 too, in cells and meshes of their own, and each method has one cutoff for them and the slab. Atoms count as bonded within 1.22 times the sum of their covalent radii plus 0.1 Å, and hollows of different stacking aren't told apart.", "search": "The learned potential PET-MAD began 18 scans and 40 guesses with the bonds half made, and refined the lowest, which it also tried at 24 other places. Another learned potential climbed from 32 copies of the lowest tops. DFT tried 3 of the lowest paths, and a lower one may exist. Moves between sites and conformers are taken to be faster than the step. One calculator jumped between all these structures, which is the likely cause of any warning on its trajectory's energy.", "known_errors": ["Against 15 barriers of small molecules on Ru, Rh, Ir and NiAl, derived from measurements (three are those of functionals that match molecular beams, one of them RPBE), the mean absolute error was 0.41 eV (46% of the mean size) in rev-vdW-DF2, 0.50 (55%) in r²SCAN+rVV10, 0.35 (39%) in optB88-vdW and 0.16 (18%) in RPBE. On average rev-vdW-DF2 put the 7 from the gas 0.56 eV (77%) too low, the 5 splittings on the surface 0.29 eV (31%) too low and the 3 recombinations 0.28 eV (22%) too high. In rev-vdW-DF2, 29 differences between them of over 0.2 eV (0.87 on average) were 58% off, and 86% had the right sign. So rev-vdW-DF2 missed our pass mark (0.2 eV and 25%, with differences under 50% off and 85% right in sign). RPBE met it. Trends between faces are barely tested. No measured case had a halogen, a precursor or a large ligand, or was on Mo or a silicide.", "A random 162 steps were searched again on PET-MAD alone, about three times as hard and from another seed. In rev-vdW-DF2 its top was over 0.1 eV lower (about 14% of a typical barrier) in 24, and that much higher in 11. Only 10 of the lower ones were converged saddles that lead to the products, and those were at most 0.5 eV lower.", "As a test of the program alone, VASP made r²SCAN+rVV10 single points on the same structures for 1099 steps of smaller fragments without spin. Its barriers differed from our DFT code's by a mean 0.004 eV (0.6% of their mean size), and by at most 0.03."], "outcome": "The top is a saddle that was converged on DFT's forces, with a negative curvature along its mode. DFT relaxations from its two sides gave the structures before and after it. Those could stop at 0.05 eV/Å, so either may be a shelf and no true minimum.", "top_above_the_reactants_eV": {"rev-vdW-DF2": 0.34, "r²SCAN+rVV10": 0.44, "optB88-vdW": 0.35, "RPBE": 0.4, "range": "0.10 eV, 26% of their mean size (0.10 eV without RPBE)"}, "top_above_the_free_molecule_eV": {"rev-vdW-DF2": -1.42, "r²SCAN+rVV10": -1.56, "optB88-vdW": -1.21, "RPBE": -0.66, "range": "0.90 eV, 74% of their mean size (0.35 eV without RPBE)", "signs": "agree"}, "reaction_energy_eV": {"rev-vdW-DF2": 0.02, "r²SCAN+rVV10": 0.07, "optB88-vdW": -0.01, "RPBE": 0.04, "range": "0.08 eV, of values near zero (0.08 eV without RPBE)", "signs": "too near zero to tell"}, "rates": {"about": "By transition-state theory, at kT/h over the highest in free energy of the top and the two sides, with no tunnelling, diffusion or count of equivalent paths. Where two fragments meet, a constant is per site, and is to be multiplied by both coverages. The adsorbate's atoms vibrate harmonically on a rigid slab, with imaginary modes and those under 50 cm⁻¹ raised to that, which understates the entropy of what is loosely bound.", "°C": [200, 300, 400], "forward": {"rev-vdW-DF2_zero_point_change_to_the_top_eV": -0.07, "rev-vdW-DF2_prefactor_over_the_top_at_300_°C_per_s": "1.5e+13", "log10_rate_constant_per_s": {"rev-vdW-DF2": [10.2, 10.8, 11.2], "r²SCAN+rVV10": [9.2, 9.9, 10.5], "optB88-vdW": [10.1, 10.7, 11.1], "RPBE": [9.6, 10.3, 10.8], "range": [1.0, 0.9, 0.7], "range_without_RPBE": [1.0, 0.9, 0.7]}}, "backward": {"rev-vdW-DF2_zero_point_change_to_the_top_eV": -0.04, "rev-vdW-DF2_prefactor_over_the_top_at_300_°C_per_s": "7.9e+12", "log10_rate_constant_per_s": {"rev-vdW-DF2": [9.9, 10.4, 10.8], "r²SCAN+rVV10": [9.4, 10.1, 10.5], "optB88-vdW": [9.5, 10.2, 10.6], "RPBE": [9.5, 10.2, 10.6], "range": [0.5, 0.3, 0.3], "range_without_RPBE": [0.5, 0.3, 0.3]}}, "from_the_gas": {"about": "Of an ideal gas that is trapped at every collision, and then either leaves or takes this step, on 15 sites a nm².", "collisions_per_site_and_s_at_10_Pa": [12000.0, 11000.0, 9800.0], "log10_chance_per_collision": {"rev-vdW-DF2": [0.0, 0.0, 0.0], "r²SCAN+rVV10": [0.0, 0.0, 0.0], "optB88-vdW": [0.0, 0.0, 0.0], "RPBE": [0.0, 0.0, 0.0], "range": [0.0, 0.0, 0.0], "range_without_RPBE": [0.0, 0.0, 0.0]}}}, "in_rev-vdW-DF2": {"apart": {"SiH3OH*": "Si to 2 Ru; H to 1 Ru (×2)", "H*": "H to 1 Ru", "SiH2OH*": "Si to 2 Ru; H to 1 Ru"}, "along_the_path": {"before": {"eV_against_the_top_on_the_structures_mesh": -0.35, "parting_Si3–H5_Å": 1.83, "bonded": "Si to 2 Ru; H to 1 Ru (×2)"}, "top": {"eV_against_the_top_on_the_structures_mesh": 0.0, "parting_Si3–H5_Å": 3.27, "bonded": "Si to 2 Ru; H to 1 Ru (×2)"}, "after": {"eV_against_the_top_on_the_structures_mesh": -0.23, "parting_Si3–H5_Å": 4.27, "bonded": "Si to 2 Ru; H to 1 Ru (×2)"}}, "at_the_top": {"bonds_to_the_slab_Å": {"Si3–Ru(s)": [2.41, 2.55], "H4–Ru(s)": [1.7], "H5–Ru(s)": [1.69]}, "own_bonds_Å": {"O1–H2": 0.97, "O1–Si3": 1.66, "Si3–H4": 1.77, "Si3–H6": 1.49}, "bader_charge_e": 0.07, "bader_charges_e": {"O1": -1.37, "H2": 0.56, "Si3": 2.05, "H4": -0.4, "H5": -0.15, "H6": -0.63}, "work_function_eV": {"clean": 5.14, "with_it": 5.28}, "d_band_centre_of_the_bonded_atoms_when_clean_eV": -1.33, "largest_move_of_a_slab_atom_Å": 0.17, "wavenumbers_cm-1": "471i 67 98 178 221 267 296 328 437 623 788 830 903 979 1575 1669 2142 3663", "structure_Å": "O1 0.00 0.00 3.09; H2 0.78 -0.47 2.75; Si3 -1.07 0.63 2.00; H4 -2.13 -0.75 1.71; H5 0.75 3.25 1.25; H6 -2.03 1.33 2.91; Ru(s) -0.33 1.70 -0.03; Ru(s) -1.99 -0.67 0.01; Ru(s) 1.35 4.06 -0.11"}}, "doubts": ["Some of these results are doubtful; see the notes after them."], "notes_on_the_results": {"doubts": ["On PET-MAD the molecule broke as it landed in 11 of 40 tries, so it probably also has a faster way to split than this one."]}, "run_times": ["a search for a fragment's poses with the learned potential PET-MAD (70 atoms): 214 s on 16 vCPUs (AMD EPYC).", "a search for a step's saddles with the learned potential PET-MAD (70 atoms): 555 s on 16 vCPUs (AMD EPYC).", "rev-vdW-DF2 search for a saddle and its ends in our DFT code, with the learned potential PET-MAD choosing the steps, 2 runs (70 atoms): 413 to 1,446 s each on 16 vCPUs (AMD EPYC).", "rev-vdW-DF2 relaxation of a slab in our DFT code (64 atoms): 22 s on 16 vCPUs (AMD EPYC).", "rev-vdW-DF2 single point on a slab in our DFT code, with a search for lower electronic states, 3 runs (64 to 70 atoms): 13 to 204 s each on 16 vCPUs (AMD EPYC).", "r²SCAN+rVV10 single point on a slab in our DFT code, with a search for lower electronic states, 2 runs (64 to 70 atoms): 57 to 127 s each on 16 vCPUs (AMD EPYC).", "optB88-vdW single point on a slab in our DFT code, with a search for lower electronic states, 2 runs (64 to 70 atoms): 25 to 48 s each on 16 vCPUs (AMD EPYC).", "RPBE single point on a slab in our DFT code, with a search for lower electronic states, 2 runs (64 to 70 atoms): 15 to 34 s each on 16 vCPUs (AMD EPYC).", "searches for saddles and their ends with a learned potential, and not DFT (70 atoms): 23 s on one shared H100.", "rev-vdW-DF2 force constants of an adsorbate by finite differences in our DFT code (70 atoms): 472 s on 16 vCPUs (AMD EPYC)."]}